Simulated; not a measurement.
{"formula": "AlP", "crystal": "AlP", "space_group": "F-43m", "property": "how much a point defect lowers the lattice thermal conductivity", "of": {"defect": "As on Al's site", "site": "4a (0, 0, 0)", "charge": 2, "unpaired_electrons": 0, "guest's_distance_from_that_site_in_r²SCAN_Å": 0.0, "masses_amu": {"As": 74.9, "Al": 27.0}, "1e20_per_cm3_as_percent_of_the_atoms": 0.2}, "series": ["Defects on Al's site in AlP, at a charge of +2, as scatterers of heat", "As on Al's site in AlP, at each charge, as a scatterer of heat", "As on Al's site in different crystals, at a charge of +2, as a scatterer of heat"], "method": {"programs": "VASP 6.6.1 for the forces, phono3py 4.13 for three-phonon scattering and the Boltzmann equation, FourPhonon 1.3 for four-phonon scattering, and our own scripts for the sum over the three lowest branches, isotope scattering (by Tamura's formula), relaxations, force constants and T-matrix", "steps": ["The defect's spin and starting structure were taken from a separate search of ours in VASP, among several structures. By that search's energies in r²SCAN, set against HSE06's band edges, this is its stable charge for Fermi levels from 0 to 0.88 eV above the valence-band top, in a gap of 2.28 eV.", "It was relaxed in r²SCAN in supercells of 64 and 216 sites, and from r²SCAN's structure in HSE06 and in PBEsol in 64, each at that method's own lattice constants, in a uniform background charge. Since one k-point can distort a defect in the small supercell, r²SCAN relaxed it there with 4 symmetric ones, and the force that one alone then leaves was taken out of the other two methods' relaxations. Its distances and stretching constants are given for the large supercell in r²SCAN, and for the small one in the other two.", "In each of those, force constants were calculated for the guest and its first neighbours, and for any far-moved or spin-bearing atoms and their neighbours, by moves of ±0.02 Å, with symmetry used for equivalent atoms. In r²SCAN's small supercell that was done for the nearest 17 atoms, out to about the second neighbours, and every method takes the outer ones' part from there. HSE06 and PBEsol take the change from the small supercell to the large one from r²SCAN. Further out, to about 11 Å, the change in the force constants comes from the defect's strain and the pure crystal's third-order constants.", "Each phonon's rate of scattering is the T-matrix's, which holds to all orders for one defect in an endless crystal (after Mingo and others, 2010). It's averaged over the defect's orientations, multiplied by the concentration, and added to the phonon's other rates. A rate that is given for a frequency is a weighted mean over the phonons within about 12% of it, each scaled to it as the fourth power (or within about 20% and as the square, for the pure crystal's). So near a sharp resonance it can be far from the rate at that very frequency. Mass and bonds interfere, so their separate parts don't add up to the whole. A resonance here is a frequency at which one scattering channel's phase shift rises through an odd multiple of π/2, where that channel scatters as strongly as it can. It may be sharp or very broad, and is counted only if the shift goes on by at least 0.1π before it falls back. The shifts are found with the crystal's spectrum smoothed over about 0.2% of its highest frequency, so a resonance that needs a sharper feature of that spectrum, such as a flat band's edge, isn't counted. In 200 tests on coarser grids of frequencies and wavevectors, 96% gave the same result within 3%. In the others the lowest resonance moved by up to 60%, or was found on only one grid.", "The pure crystal was relaxed in each method, at 0 K and with no thermal expansion. HSE06's was relaxed in r²SCAN with the hybrid's change in the forces and stress added, as found in a supercell of 64 atoms.", "Its harmonic force constants come from moving each atom by ±0.02 Å, in r²SCAN in a supercell of 216 atoms. HSE06's and PBEsol's are those, plus the method's own difference from r²SCAN in 64 atoms. Each supercell has one k-point, away from Γ, and a cutoff of 420 eV. The dipoles' long-range part has VASP's Born charges in PBEsol, and the electronic permittivity in r²SCAN from our DFT code. It's multiplied by 1.00 in HSE06 and 0.90 in PBEsol, as fitted to their distant force constants.", "Its third- and fourth-order constants were fitted to the forces in small, randomly shaken supercells, in r²SCAN and in PBEsol. HSE06 has no fit of its own. It takes r²SCAN's, with the third order multiplied by 1.00, the ratio of the two methods' cubic forces in one shaken supercell.", "The conductivity is the lattice's alone, with three-phonon, four-phonon and natural isotope scattering, and is a mean over directions unless one is named. Relaxation times were summed over a mesh of 29,791 wavevectors, except in the three lowest branches, which our own script summed over 6,000 distinct ones that crowd towards Γ. There the three- and four-phonon rates are interpolated, with the three-phonon ones near Γ calculated on meshes two and four times as fine. For longer waves than were calculated, both are taken to fall as the square of the frequency. What the full solution of the Boltzmann equation adds to the relaxation times' result was taken from a mesh of 9,261 wavevectors, and the tunnelling between branches was added."], "known_error": "This method missed our pass mark against measurements at 300 K. For 11 impurities that give few free carriers, r²SCAN's added thermal resistivity is typically off by a factor of 1.6, either way, where the mark was 1.5. The worst three are off by 2.5 to 3, and the conductivity itself typically by 22%. Of 21 pairs of their samples that differ clearly, 15 are in the right order. A twelfth impurity gave no result. It's much worse for dopants that give free carriers. For five in Si, 3C-SiC and GaN, the measured added resistivity is typically four times r²SCAN's, and can be far more, probably because the carriers' own scattering is left out. So these values aren't those of a crystal with that many free carriers. The change in the force constants is cut off beyond the nearest atoms, in every method alike. Against r²SCAN's own forces for a frozen sound wave, on ten dopants, that put the bonds' part of the scattering off by about 10% in the middle of the acoustic band, and by a typical factor of 1.5 (2.7 at worst) at the lowest frequencies tested, either way. Against published calculations of 12 defects, r²SCAN's added resistivity is within 40% for nine. For three shallow dopants it's about two to four times smaller than theirs, which we haven't explained."}, "results": {"r²SCAN": {"mean_conductivity_at_300_K_without_free_carriers_W_per_m_K": {"pure": 107, "1e17 per cm³": 107, "1e18 per cm³": 106, "1e19 per cm³": 97.2, "1e20 per cm³": 60.1, "1e21 per cm³": 23.1}, "defects_per_cm3_that_lower_it_by": {"a tenth": 1.1e+19, "half": 1.4e+20}, "with_1e20_defects_per_cm3": {"fall_at_300_K_percent": 44, "added_thermal_resistivity_at_300_K_m_K_per_kW": 7.3, "conductivity_at_300_K_with_part_of_the_scattering_W_per_m_K": {"the change of mass alone": 62.5, "the change of the bonds alone": 84.1}, "other_conductivities_W_per_m_K": {"at 200 K": {"pure": 195, "with_defects": 87.1}, "at 400 K": {"pure": 73.8, "with_defects": 46.9}, "at 600 K": {"pure": 44.3, "with_defects": 32.6}, "with boundaries that limit free paths to 20 nm, at 300 K": {"pure": 14.5, "with_defects": 11.3}, "with boundaries that limit free paths to 100 nm, at 300 K": {"pure": 37.5, "with_defects": 23.4}, "with boundaries that limit free paths to 1000 nm, at 300 K": {"pure": 76.3, "with_defects": 40.6}}, "below_which_half_of_the_heat_is_carried_by_relaxation_times_at_300_K": {"frequency_THz": {"pure": 3.4}, "free_path_nm": {"pure": 190}}, "mean_scattering_rates_of_phonons_at_300_K_per_ns": {"1 THz": {"by_the_defects": 0.13, "by_their_mass_alone": 0.12, "by_their_bonds_alone": 0.021, "in_the_pure_crystal": 2.7}, "1.5 THz": {"by_the_defects": 0.81, "by_their_mass_alone": 0.77, "by_their_bonds_alone": 0.14, "in_the_pure_crystal": 5.5}, "2 THz": {"by_the_defects": 3.2, "by_their_mass_alone": 3.7, "by_their_bonds_alone": 0.5, "in_the_pure_crystal": 6.9}, "3 THz": {"by_the_defects": 30, "by_their_mass_alone": 78, "by_their_bonds_alone": 5.3, "in_the_pure_crystal": 25}, "4 THz": {"by_the_defects": 74, "by_their_mass_alone": 72, "by_their_bonds_alone": 31, "in_the_pure_crystal": 40}, "6 THz": {"by_the_defects": 45, "by_their_mass_alone": 40, "by_their_bonds_alone": 24, "in_the_pure_crystal": 56}}}, "lowest_resonance": "none up to 7.2 THz, below which over 90% of the pure crystal's heat is carried", "the_guest's_neighbours": [{"to": "4 P", "distance_Å": 2.36, "stretching_constant_eV_per_Å2": 5.6}], "Al's_neighbours_in_the_pure_crystal": [{"to": "4 P", "distance_Å": 2.37, "stretching_constant_eV_per_Å2": 6.3}], "principal_stiffnesses_against_moving_that_atom_alone_eV_per_Å2": {"As": [12.9, 12.9, 12.9], "Al in the pure crystal": [11.3, 11.3, 11.3]}}, "HSE06": {"mean_conductivity_at_300_K_without_free_carriers_W_per_m_K": {"pure": 107, "1e17 per cm³": 107, "1e18 per cm³": 106, "1e19 per cm³": 97.6, "1e20 per cm³": 62.0, "1e21 per cm³": 24.0}, "defects_per_cm3_that_lower_it_by": {"a tenth": 1.2e+19, "half": 1.5e+20}, "with_1e20_defects_per_cm3": {"fall_at_300_K_percent": 42, "added_thermal_resistivity_at_300_K_m_K_per_kW": 6.8, "conductivity_at_300_K_with_part_of_the_scattering_W_per_m_K": {"the change of mass alone": 62.5, "the change of the bonds alone": 83.8}, "other_conductivities_W_per_m_K": {"at 200 K": {"pure": 194, "with_defects": 90.2}, "at 400 K": {"pure": 73.2, "with_defects": 48.0}, "at 600 K": {"pure": 44.3, "with_defects": 33.2}, "with boundaries that limit free paths to 20 nm, at 300 K": {"pure": 14.3, "with_defects": 11.3}, "with boundaries that limit free paths to 100 nm, at 300 K": {"pure": 36.7, "with_defects": 23.8}, "with boundaries that limit free paths to 1000 nm, at 300 K": {"pure": 75.0, "with_defects": 41.6}}, "below_which_half_of_the_heat_is_carried_by_relaxation_times_at_300_K": {"frequency_THz": {"pure": 3.2}, "free_path_nm": {"pure": 220}}, "mean_scattering_rates_of_phonons_at_300_K_per_ns": {"1 THz": {"by_the_defects": 0.13, "by_their_mass_alone": 0.12, "by_their_bonds_alone": 0.018, "in_the_pure_crystal": 2.7}, "1.5 THz": {"by_the_defects": 0.77, "by_their_mass_alone": 0.79, "by_their_bonds_alone": 0.12, "in_the_pure_crystal": 5.5}, "2 THz": {"by_the_defects": 3.0, "by_their_mass_alone": 3.8, "by_their_bonds_alone": 0.45, "in_the_pure_crystal": 6.8}, "3 THz": {"by_the_defects": 25, "by_their_mass_alone": 84, "by_their_bonds_alone": 5.7, "in_the_pure_crystal": 24}, "4 THz": {"by_the_defects": 66, "by_their_mass_alone": 69, "by_their_bonds_alone": 33, "in_the_pure_crystal": 42}, "6 THz": {"by_the_defects": 42, "by_their_mass_alone": 39, "by_their_bonds_alone": 30, "in_the_pure_crystal": 55}}}, "lowest_resonance": "none up to 7.2 THz, below which over 90% of the pure crystal's heat is carried", "the_guest's_neighbours": [{"to": "4 P", "distance_Å": 2.35, "stretching_constant_eV_per_Å2": 6.6}], "Al's_neighbours_in_the_pure_crystal": [{"to": "4 P", "distance_Å": 2.37, "stretching_constant_eV_per_Å2": 6.5}], "principal_stiffnesses_against_moving_that_atom_alone_eV_per_Å2": {"As": [14.1, 14.1, 14.1], "Al in the pure crystal": [11.4, 11.4, 11.4]}}, "PBEsol": {"mean_conductivity_at_300_K_without_free_carriers_W_per_m_K": {"pure": 84.3, "1e17 per cm³": 84.2, "1e18 per cm³": 83.5, "1e19 per cm³": 77.7, "1e20 per cm³": 51.9, "1e21 per cm³": 21.5}, "defects_per_cm3_that_lower_it_by": {"a tenth": 1.3e+19, "half": 1.9e+20}, "with_1e20_defects_per_cm3": {"fall_at_300_K_percent": 38, "added_thermal_resistivity_at_300_K_m_K_per_kW": 7.4, "conductivity_at_300_K_with_part_of_the_scattering_W_per_m_K": {"the change of mass alone": 52.8, "the change of the bonds alone": 68.3}, "other_conductivities_W_per_m_K": {"at 200 K": {"pure": 153, "with_defects": 76.9}, "at 400 K": {"pure": 57.6, "with_defects": 39.7}, "at 600 K": {"pure": 34.6, "with_defects": 26.9}, "with boundaries that limit free paths to 20 nm, at 300 K": {"pure": 12.0, "with_defects": 9.67}, "with boundaries that limit free paths to 100 nm, at 300 K": {"pure": 28.6, "with_defects": 19.6}, "with boundaries that limit free paths to 1000 nm, at 300 K": {"pure": 57.2, "with_defects": 34.2}}, "below_which_half_of_the_heat_is_carried_by_relaxation_times_at_300_K": {"frequency_THz": {"pure": 2.6}, "free_path_nm": {"pure": 310}}, "mean_scattering_rates_of_phonons_at_300_K_per_ns": {"1 THz": {"by_the_defects": 0.17, "by_their_mass_alone": 0.15, "by_their_bonds_alone": 0.028, "in_the_pure_crystal": 3.0}, "1.5 THz": {"by_the_defects": 1.1, "by_their_mass_alone": 1.1, "by_their_bonds_alone": 0.2, "in_the_pure_crystal": 6.0}, "2 THz": {"by_the_defects": 4.4, "by_their_mass_alone": 5.8, "by_their_bonds_alone": 0.76, "in_the_pure_crystal": 7.8}, "3 THz": {"by_the_defects": 43, "by_their_mass_alone": 96, "by_their_bonds_alone": 17, "in_the_pure_crystal": 37}, "4 THz": {"by_the_defects": 79, "by_their_mass_alone": 45, "by_their_bonds_alone": 56, "in_the_pure_crystal": 71}, "6 THz": {"by_the_defects": 39, "by_their_mass_alone": 29, "by_their_bonds_alone": 42, "in_the_pure_crystal": 87}}}, "lowest_resonance": "none up to 6.7 THz, below which over 90% of the pure crystal's heat is carried", "the_guest's_neighbours": [{"to": "4 P", "distance_Å": 2.36, "stretching_constant_eV_per_Å2": 5.8}], "Al's_neighbours_in_the_pure_crystal": [{"to": "4 P", "distance_Å": 2.37, "stretching_constant_eV_per_Å2": 6.3}], "principal_stiffnesses_against_moving_that_atom_alone_eV_per_Å2": {"As": [12.4, 12.4, 12.4], "Al in the pure crystal": [10.8, 10.8, 10.8]}}}, "agreement": "At 300 K, 1e20 of these defects per cm³ lower the mean conductivity by 44% in r²SCAN, 42% in HSE06 and 38% in PBEsol. So the methods agree closely on the added resistivity, whose largest value is 1.09 times the smallest. Beside that of the Al that it replaces, the guest's mean stiffness is 14% higher in r²SCAN, 24% higher in HSE06 and 15% higher in PBEsol. In every method the change of mass alone scatters more than that of the bonds. None of them has a resonance in the range that was searched.", "structure": {"host": {"cell_in_Å": {"r²SCAN": {"a": 5.473}, "HSE06": {"a": 5.47}, "PBEsol": {"a": 5.471}}, "sites_in_r²SCAN": [["Al", "4a", 0.0, 0.0, 0.0], ["P", "4c", 0.25, 0.25, 0.25]], "starting_structure": "a measured one from the Crystallography Open Database"}, "the_guest's_place_in_r²SCAN_as_fractions_of_the_cell": [0.0, 0.0, 0.0], "nearby_atoms_in_r²SCAN_in_Å_from_the_guest_with_x_along_a_and_y_in_the_plane_of_a_and_b": [["As", 0.0, 0.0, 0.0], ["P", 1.36, 1.36, 1.36], ["P", -1.36, -1.36, 1.36], ["P", -1.36, 1.36, -1.36], ["P", 1.36, -1.36, -1.36], ["Al", 2.76, 2.76, -0.06], ["Al", -2.76, -2.76, -0.06], ["Al", -2.76, -0.05, -2.76], ["Al", 0.06, 2.76, -2.76], ["Al", 2.76, -0.05, 2.76], ["Al", 0.06, -2.76, 2.76], ["Al", 2.76, -2.76, 0.05], ["Al", -0.05, -2.76, -2.76], ["Al", 2.76, 0.06, -2.76], ["Al", -2.76, 2.76, 0.05], ["Al", -2.76, 0.06, 2.76], ["Al", -0.05, 2.76, 2.76]]}, "notes": {"on all the methods": ["These values are for this defect alone, spread at random, with no clusters or precipitates. The higher concentrations may be far more than the crystal can dissolve.", "A charged defect comes with free carriers or with other defects that balance its charge, and their own scattering is left out, as is any heat that carriers conduct. For a shallow dopant, the free carriers can scatter more than the dopant does.", "The charge's pull on the ions is included only within the supercell. In 16 tests in r²SCAN, carrying it on to 11 Å by Coulomb's law typically raised the added resistivity by about 10% (from −4 to +21%), so it's probably a little low here, unless other charges screen that pull. The rates at the lowest frequencies typically rose by half, and at most nearly threefold, while some others fell. In 56 more tests it moved the lowest resonance by over 10% in about a tenth, and at most by a factor of two.", "Spin–orbit coupling is left out.", "In r²SCAN, the added resistivity at 1e20 per cm³ changes by 0.13% without the finest mesh of wavevectors, by relaxation times, and by 8.4% if the second neighbours' own force constants come from the strain alone.", "The pure crystal's own force constants and scattering rates were calculated once beforehand, in 86 core-hours, which the runs below leave out.", "VASP prints its BRMIX warning once in a charged cell's first, rough run, since that starts from neutral atoms' density. That one is harmless."]}, "run_times": ["r²SCAN relaxation in VASP, 2 runs (64 to 216 atoms): 252 to 608 s each on 32 vCPUs (Intel Xeon).", "r²SCAN relaxation in VASP (64 atoms): 46 s on 16 vCPUs (Intel Xeon).", "r²SCAN force constants in VASP (64 atoms): 586 s on 16 vCPUs (AMD EPYC).", "the change in the force constants, and the supercell's stability, 4 runs: 1 to 2 s each on 4 vCPUs (AMD EPYC, Intel Xeon).", "r²SCAN force constants in VASP, 2 runs (216 atoms): 1,057 to 1,591 s each on 32 vCPUs (AMD EPYC).", "the T-matrix, and the Boltzmann equation in phono3py, 3 runs: 422 to 485 s each on 16 vCPUs (AMD EPYC).", "the scattering's phase shifts, for any resonances, 3 runs: 73 to 79 s each on 16 vCPUs (AMD EPYC).", "HSE06 relaxation in VASP (64 atoms): 272 s on 16 vCPUs (AMD EPYC).", "HSE06 force constants in VASP (64 atoms): 778 s on 16 vCPUs (AMD EPYC).", "PBEsol relaxation in VASP (64 atoms): 37 s on 16 vCPUs (AMD EPYC).", "PBEsol force constants in VASP (64 atoms): 197 s on 16 vCPUs (AMD EPYC)."]}